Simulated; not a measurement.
{"formula": "Sc6SiTe3Se2", "space_group": "C2/m", "property": "electric field gradients and quadrupole couplings", "method": {"name": "r²SCAN", "program": "dft", "known_error": "In our tests on 74 crystals, 83 quadrupole couplings of various elements lay typically 10% from the measured ones, and within 25% four times in five, though small ones can be far off."}, "notes": ["The gradients are for atoms at rest. Vzz is the tensor's principal value of largest size. A coupling is the size of eQVzz/h, for the isotope's tabulated quadrupole moment Q (Stone, IAEA, INDC(NDS)-0833, 2021). A site's number counts its element's sites in the structure's order.", "Spin–orbit coupling is left out, which can move the gradients at and beside Te. In our tests it moved some heavy elements' by next to nothing, and Bi's in Bi₂Se₃ by over half."], "caution": "Some of these results are doubtful; see the notes after them.", "values": {"sites": {"Sc1": {"Vzz_1e21_V_per_m2": -2.29, "asymmetry": 0.08, "Vzz_axis": "towards a neighbouring Si", "isotope": "45Sc", "quadrupole_coupling_size_MHz": 12.2, "highest_NQR_line_MHz": 2.61}, "Sc2": {"Vzz_1e21_V_per_m2": -2.34, "asymmetry": 0.08, "Vzz_axis": "towards a neighbouring Si", "isotope": "45Sc", "quadrupole_coupling_size_MHz": 12.5, "highest_NQR_line_MHz": 2.67}, "Si": {"Vzz_1e21_V_per_m2": 0.16, "asymmetry": 0.19}, "Te1": {"Vzz_1e21_V_per_m2": 5.46, "asymmetry": 0.61}, "Te2": {"Vzz_1e21_V_per_m2": 4.51, "asymmetry": 0.63}, "Se": {"Vzz_1e21_V_per_m2": -1.76, "asymmetry": 0.06}}}, "structure": {"cell": {"a": 6.917, "b": 11.975, "c": 7.041, "beta": 109.12}, "sites": [["Sc", "4i", 0.2438, 0, 0.7841], ["Sc", "8j", 0.2299, 0.1586, 0.2141], ["Si", "2a", 0, 0, 0], ["Te", "2d", 0, 0.5, 0.5], ["Te", "4h", 0, 0.1706, 0.5], ["Se", "4g", 0, 0.3341, 0]], "relaxed_in": "r²SCAN", "starting_structure": "a calculated one from the Alexandria database"}, "ground_state": {"method": "r²SCAN", "program": "dft", "energy_above_hull_meV_per_atom": 4, "magnetic_order": "none"}, "notes_on_the_results": {"notes": ["At Si, Te1, Te2 and Se, a coarser mesh of k-points may change the gradient by up to a quarter, or by 0.04 × 10²¹ V/m² where it is small."]}, "run_times": {"this_property": ["r²SCAN single point with electric field gradients, 2 runs (12 atoms): 16 s (7×7×7 k-mesh) and 29 s (9×9×9 k-mesh) on 16 vCPUs (AMD EPYC)."]}}